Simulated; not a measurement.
{"formula": "V2Mo2C3", "space_group": "C2/m", "property": "optical response and colour of a metal", "method": {"name": "r²SCAN", "program": "dft", "known_error": "In our tests on 21 metals, its reflectance near 633 nm missed the measured one by 4 percentage points in the median, but by 19 to 28 in copper, TiN and AuAl₂, and in an earlier test by 38 in VN."}, "notes": ["The spectrum is that of independent particles, without local fields or spin–orbit coupling. The free electrons' damping isn't calculated, but taken as 0.1 eV. The transitions between bands are smeared by 0.1 eV, and their lifetimes, which would smooth peaks and dips, are left out.", "A reflectance is a flat surface's at normal incidence, and the colour is that of its mirror reflection in daylight. They and ε are means over polarisations. The film is free-standing and has that mean ε, and the sunlight is AM1.5G. The sphere is far smaller than the wavelength, and a value for a range is a mean over photon energy.", "The lowest plasmon is taken as the first energy at which ε₁ rises through zero with an ε₂ under 2, or under 5 if that zero is sharp. The strongest peak of energy loss can lie far higher. Over 8 eV ε₁ often grazes zero, so the plasmon can be many eV wide, and another zero could have counted. Its energy hasn't been tested against measurement."], "structure": {"cell": {"a": 9.755, "b": 2.971, "c": 5.173, "beta": 99.17}, "sites": [["V", "4i", 0.3721, 0, 0.1112], ["Mo", "4i", 0.128, 0, 0.3694], ["C", "2a", 0, 0, 0], ["C", "4i", 0.25, 0, 0.7588]], "relaxed_in": "r²SCAN", "starting_structure": "a calculated one from the Alexandria database"}, "values": {"unscreened_plasma_energy_of_free_electrons_eV": 4.24, "least_unscreened_plasma_energy_over_polarisations_eV": 3.41, "polarisation_of_plasmon_and_onset": "in the direction in which the crystal conducts best", "lowest_plasmon_eV": 12.75, "interband_onset_eV": null, "reflectance_percent": {"450 nm": 52, "550 nm": 51, "633 nm": 54, "650 nm": 55}, "permittivity_at_633_nm": {"ε1": 0.82, "ε2": 22}, "interband_ε2": {"0.5 eV": 66, "0.75 eV": 54, "1 eV": 53, "1.25 eV": 37, "1.5 eV": 30, "2 eV": 21, "3 eV": 18, "5 eV": 12}, "colour_CIELAB": {"L*": 77, "a*": 1, "b*": 0, "C*": 1}, "sunlight_absorbed_by_an_opaque_piece_percent": 40, "daylight_through_a_10_nm_film_percent": 21, "width_of_hyperbolic_range_eV": 0.0, "absorption_of_a_small_sphere_in_water_um2_per_um3": {"400 to 700 nm": 12, "700 to 1350 nm": 4.3}, "mean_interband_ε2_from_800_to_2500_nm": 47}, "ground_state": {"method": "r²SCAN", "program": "dft", "energy_above_hull_meV_per_atom": 63, "magnetic_order": "none"}, "notes_on_the_results": {"notes": ["The free electrons' plasma energy is 4.24 eV (5.3 along b, 3.7 at 27° from c and 3.4 at 18° from a). The plasmon is given for light polarised in the direction in which the crystal conducts best. That polarisation's ε₁ first rises through zero at 1.99 eV, but with an ε₂ of 25 that is too damped to count as a plasmon. The lowest zero that is sharp, or has little loss, is the plasmon at 12.75 eV.", "For light polarised in the direction in which the crystal conducts best, the ε₂ of the transitions between bands is already over 1 at 0.3 eV, the lowest energy that is looked at, so no onset is given. A clear window, in which it stays under 1 just above the plasmon, is looked for only where the plasmon lies under 5 eV.", "At 633 nm, by axis, ε is −0.17 + 25i along b, 0.26 + 20i at 36° from a and 2.4 + 21i at 45° from c. Depending on the polarisation, the reflectance runs from 51 to 57%, a contrast of 6 points.", "The absorption of a small sphere of it in water has no strong, clear peak between 0.5 and 5 eV, but rises to 38 μm² per μm³ by 5 eV. The sphere's plasmon needs ε₁ near −3.5 and a small ε₂.", "From 2.36 eV to 4.61 eV, ε₁ is negative for one polarisation and positive for another, and that is the widest of several such stretches. But to count as hyperbolic it has to be larger in size than ε₂ in both, and no such range is 0.05 eV wide. Within that stretch it comes nearest at 2.78 eV, where ε is −4.9 + 18i along b and 4.6 + 17i at 4° from c."]}, "run_times": {"this_property": ["r²SCAN single point with independent-particle optics (7 atoms, 900 k-points, 46 empty bands): 40 min on 4 vCPUs (AMD EPYC)."]}}